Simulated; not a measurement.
{"formula": "TaSe2", "space_group": "C2/m", "property": "electric field gradients and quadrupole couplings", "method": {"name": "r²SCAN+rVV10", "program": "dft", "known_error": "In our tests on 74 crystals, 83 quadrupole couplings of various elements lay typically 10% from the measured ones, and within 25% four times in five, though small ones can be far off."}, "notes": ["The gradients are for atoms at rest. Vzz is the tensor's principal value of largest size. A coupling is the size of eQVzz/h, for the isotope's tabulated quadrupole moment Q (Stone, IAEA, INDC(NDS)-0833, 2021). A site's number counts its element's sites in the structure's order.", "Spin–orbit coupling is left out, which can move the gradients at and beside Ta. In our tests it moved some heavy elements' by next to nothing, and Bi's in Bi₂Se₃ by over half."], "caution": "Some of these results are doubtful; see the notes after them.", "values": {"sites": {"Ta": {"Vzz_1e21_V_per_m2": -31.0, "asymmetry": 0.58, "Vzz_axis": "towards a neighbouring Ta", "isotope": "181Ta", "quadrupole_coupling_size_MHz": 2374, "highest_NQR_line_MHz": 491}, "Se1": {"Vzz_1e21_V_per_m2": -4.95, "asymmetry": 0.87}, "Se2": {"Vzz_1e21_V_per_m2": -6.98, "asymmetry": 0.19}}}, "structure": {"cell": {"a": 12.292, "b": 3.403, "c": 6.768, "beta": 110.12}, "sites": [["Ta", "4i", 0.1224, 0, 0.0529], ["Se", "4i", 0.216, 0, 0.7544], ["Se", "4i", 0.4759, 0, 0.7588]], "relaxed_in": "r²SCAN+rVV10", "starting_structure": "a calculated one from the Alexandria database"}, "ground_state": {"method": "r²SCAN+rVV10", "program": "dft", "energy_above_hull_meV_per_atom": 56, "magnetic_order": "none"}, "notes_on_the_results": {"notes": ["By Löwdin's projections, Ta's d orbitals hold 3.87 electrons, and dxy + dx²−y² − (dxz + dyz)/2 − dz² is −0.43, with z along the axis of Vzz. These counts move charge from anions to cations, so they compare only between sites with like neighbours, and to about 0.03 electron. A positive imbalance makes Vzz more positive, but uneven p orbitals, which aren't counted, often outweigh it.", "Where the asymmetry is near 1, Vzz's sign and axis say little.", "The remaining notes are on the crystal's structure and ground state.", "The crystal lies 56 meV per atom above another structure of this formula, a measured one (COD 2310532) in space group P6_3/mmc.", "In r²SCAN+rVV10, a gap as narrow as this crystal's is often half the real one, or less."]}, "run_times": {"this_property": ["r²SCAN+rVV10 single point with electric field gradients (6 atoms, 288 k-points): 21 s on 4 vCPUs (Intel Xeon).", "r²SCAN+rVV10 single point (6 atoms, 288 k-points): 23 s on 4 vCPUs (Intel Xeon).", "Together these used 2.9 vCPU-minutes."]}}